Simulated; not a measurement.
{"series": "A free film of a compound in the phase polar orthorhombic (Pca2₁) with (111) faces, 8 layers of cations thick, at its crystal's own lattice, with 1 × (F⁻ added on the polarisation's positive face and O replaced by F on its negative one) in the cell", "what_changes": "the compound", "about": "These values are gathered from the members' own records, and the series may have further members that aren't given here. A pair of members is compared in the methods that have both. The methods disagree on it if two put it in opposite orders, each by more than any stated margin, and it's otherwise too close to tell if one is within that margin. Signs are counted likewise. A percentage is null where the mean size is within the margin. Agreement between methods doesn't show that they're right.", "quantities": [{"quantity": "the mean surface energy of its two faces, against free HF and H2O at 0 K, in J/m²", "methods_and_checks": ["Single points, in VASP unless another code is named, on r²SCAN+rVV10 structures that the learned potential PET-MAD searched, at 0 K with static nuclei. One-shot HSE06 is HSE06's energy and levels on r²SCAN+rVV10's orbitals, without self-consistency. It hasn't been checked against measurements. A search with twice the effort, from another seed, found a lower form, by over 0.02 J/m², in 3 of 34 films with an ending or moved ions that keep their phase. The largest gain was 0.09 J/m², or 8% of their mean surface energy. The records give the forms so found, but a film with no such start may have missed as much."], "members": [{"member": "HfO2", "r²SCAN+rVV10": 1.121, "r²SCAN": 0.88, "PBEsol": 0.846, "LDA": 1.04, "one-shot HSE06": 0.785}, {"member": "ZrO2", "r²SCAN+rVV10": 0.996, "r²SCAN": 0.779, "PBEsol": 0.774, "LDA": 0.956, "one-shot HSE06": 0.736}, {"member": "Hf0.5Zr0.5O2", "note": "A triplet of the film was tried, and didn't converge.", "r²SCAN+rVV10": 1.058, "r²SCAN": 0.831, "PBEsol": 0.811, "LDA": 0.997, "one-shot HSE06": 0.766}], "agreement": {"margin": 0.02, "all methods": {"on_each_member's_sign": {"agree": 3, "disagree": 0}, "on_each_pair's_order": {"agree": 2, "disagree": 0, "too_close_to_tell": 1}}, "r²SCAN against r²SCAN+rVV10": {"on_each_member's_sign": {"agree": 3, "disagree": 0}, "on_each_pair's_order": {"agree": 3, "disagree": 0}, "mean_difference": -0.228, "mean_absolute_difference_as_percent_of_the_mean_size": 21.6, "mean_absolute_difference_in_changes_between_members_as_percent_of_their_mean_size": 19.2}, "PBEsol against r²SCAN+rVV10": {"on_each_member's_sign": {"agree": 3, "disagree": 0}, "on_each_pair's_order": {"agree": 3, "disagree": 0}, "mean_difference": -0.248, "mean_absolute_difference_as_percent_of_the_mean_size": 23.4, "mean_absolute_difference_in_changes_between_members_as_percent_of_their_mean_size": 42.4}, "LDA against r²SCAN+rVV10": {"on_each_member's_sign": {"agree": 3, "disagree": 0}, "on_each_pair's_order": {"agree": 3, "disagree": 0}, "mean_difference": -0.0607, "mean_absolute_difference_as_percent_of_the_mean_size": 5.7, "mean_absolute_difference_in_changes_between_members_as_percent_of_their_mean_size": 32.8}, "one-shot HSE06 against r²SCAN+rVV10": {"on_each_member's_sign": {"agree": 3, "disagree": 0}, "on_each_pair's_order": {"agree": 2, "disagree": 0, "too_close_to_tell": 1}, "mean_difference": -0.296, "mean_absolute_difference_as_percent_of_the_mean_size": 28.0, "mean_absolute_difference_in_changes_between_members_as_percent_of_their_mean_size": 60.8}}}, {"quantity": "the film's energy over the compound's usual crystal, against free HF and H2O at 0 K, in meV per cation", "methods_and_checks": ["Single points, in VASP unless another code is named, on r²SCAN+rVV10 structures that the learned potential PET-MAD searched, at 0 K with static nuclei. One-shot HSE06 is HSE06's energy and levels on r²SCAN+rVV10's orbitals, without self-consistency. It hasn't been checked against measurements. A search with twice the effort, from another seed, found a lower form, by over 0.02 J/m², in 3 of 34 films with an ending or moved ions that keep their phase. The largest gain was 0.09 J/m², or 8% of their mean surface energy. The records give the forms so found, but a film with no such start may have missed as much."], "members": [{"member": "HfO2", "r²SCAN+rVV10": 241.2, "r²SCAN": 215.8, "PBEsol": 208.3, "LDA": 230.8, "one-shot HSE06": 209.4}, {"member": "ZrO2", "r²SCAN+rVV10": 212.5, "r²SCAN": 189.1, "PBEsol": 190.5, "LDA": 210.7, "one-shot HSE06": 193.8}, {"member": "Hf0.5Zr0.5O2", "note": "A triplet of the film was tried, and didn't converge.", "r²SCAN+rVV10": 226.0, "r²SCAN": 201.7, "PBEsol": 198.7, "LDA": 219.9, "one-shot HSE06": 201.7}], "agreement": {"margin": 3.0, "all methods": {"on_each_member's_sign": {"agree": 3, "disagree": 0}, "on_each_pair's_order": {"agree": 3, "disagree": 0}}, "r²SCAN against r²SCAN+rVV10": {"on_each_member's_sign": {"agree": 3, "disagree": 0}, "on_each_pair's_order": {"agree": 3, "disagree": 0}, "mean_difference": -24.4, "mean_absolute_difference_as_percent_of_the_mean_size": 10.8, "mean_absolute_difference_in_changes_between_members_as_percent_of_their_mean_size": 7.0}, "PBEsol against r²SCAN+rVV10": {"on_each_member's_sign": {"agree": 3, "disagree": 0}, "on_each_pair's_order": {"agree": 3, "disagree": 0}, "mean_difference": -27.4, "mean_absolute_difference_as_percent_of_the_mean_size": 12.1, "mean_absolute_difference_in_changes_between_members_as_percent_of_their_mean_size": 38.0}, "LDA against r²SCAN+rVV10": {"on_each_member's_sign": {"agree": 3, "disagree": 0}, "on_each_pair's_order": {"agree": 3, "disagree": 0}, "mean_difference": -6.1, "mean_absolute_difference_as_percent_of_the_mean_size": 2.7, "mean_absolute_difference_in_changes_between_members_as_percent_of_their_mean_size": 30.0}, "one-shot HSE06 against r²SCAN+rVV10": {"on_each_member's_sign": {"agree": 3, "disagree": 0}, "on_each_pair's_order": {"agree": 3, "disagree": 0}, "mean_difference": -24.9, "mean_absolute_difference_as_percent_of_the_mean_size": 11.0, "mean_absolute_difference_in_changes_between_members_as_percent_of_their_mean_size": 45.6}}}, {"quantity": "the film's gap, in eV", "methods_and_checks": ["Single points, in VASP unless another code is named, on r²SCAN+rVV10 structures that the learned potential PET-MAD searched, at 0 K with static nuclei. One-shot HSE06 is HSE06's energy and levels on r²SCAN+rVV10's orbitals, without self-consistency. The crystals' ionisation energies in HSE06, one-shot or self-consistent, against 9 from photoemission on oxides and GaN: 7% off on average (our mark is 10%), and 3 are too large in size; the changes between them are 71% off (mark 50%), and 24 of 27 go the right way. This missed our marks. A search with twice the effort, from another seed, found a lower form, by over 0.02 J/m², in 3 of 34 films with an ending or moved ions that keep their phase. The largest gain was 0.09 J/m², or 8% of their mean surface energy. The records give the forms so found, but a film with no such start may have missed as much. One-shot gaps are wider than self-consistent ones by 10% in TiO2, 32% in CeO2, and within 5% of them in our other compounds that had both."], "members": [{"member": "HfO2", "r²SCAN+rVV10": 4.47, "one-shot HSE06": 5.74}, {"member": "ZrO2", "r²SCAN+rVV10": 4.11, "one-shot HSE06": 5.34}, {"member": "Hf0.5Zr0.5O2", "note": "A triplet of the film was tried, and didn't converge.", "r²SCAN+rVV10": 4.07, "one-shot HSE06": 5.31}], "agreement": {"margin": 0.05, "one-shot HSE06 against r²SCAN+rVV10": {"on_each_member's_sign": {"agree": 3, "disagree": 0}, "on_each_pair's_order": {"agree": 2, "disagree": 0, "too_close_to_tell": 1}, "mean_difference": 1.25, "mean_absolute_difference_as_percent_of_the_mean_size": 29.6, "mean_absolute_difference_in_changes_between_members_as_percent_of_their_mean_size": 10.0}}}, {"quantity": "the crystal's ionisation energy through the film's faces, as their mean, in eV", "methods_and_checks": ["Single points, in VASP unless another code is named, on r²SCAN+rVV10 structures that the learned potential PET-MAD searched, at 0 K with static nuclei. One-shot HSE06 is HSE06's energy and levels on r²SCAN+rVV10's orbitals, without self-consistency. The crystals' ionisation energies in HSE06, one-shot or self-consistent, against 9 from photoemission on oxides and GaN: 7% off on average (our mark is 10%), and 3 are too large in size; the changes between them are 71% off (mark 50%), and 24 of 27 go the right way. This missed our marks. A search with twice the effort, from another seed, found a lower form, by over 0.02 J/m², in 3 of 34 films with an ending or moved ions that keep their phase. The largest gain was 0.09 J/m², or 8% of their mean surface energy. The records give the forms so found, but a film with no such start may have missed as much. One-shot gaps are wider than self-consistent ones by 10% in TiO2, 32% in CeO2, and within 5% of them in our other compounds that had both."], "members": [{"member": "HfO2", "r²SCAN+rVV10": 7.61, "one-shot HSE06": 8.36}, {"member": "ZrO2", "r²SCAN+rVV10": 7.27, "one-shot HSE06": 8.01}, {"member": "Hf0.5Zr0.5O2", "note": "A triplet of the film was tried, and didn't converge.", "r²SCAN+rVV10": 7.42, "one-shot HSE06": 8.16}], "agreement": {"margin": 0.05, "one-shot HSE06 against r²SCAN+rVV10": {"on_each_member's_sign": {"agree": 3, "disagree": 0}, "on_each_pair's_order": {"agree": 3, "disagree": 0}, "mean_difference": 0.743, "mean_absolute_difference_as_percent_of_the_mean_size": 10.0, "mean_absolute_difference_in_changes_between_members_as_percent_of_their_mean_size": 2.9}}}, {"quantity": "the energy of the change from the bare film, against free HF and H2O at 0 K, in eV for each pair of charges", "methods_and_checks": ["Single points, in VASP unless another code is named, on r²SCAN+rVV10 structures that the learned potential PET-MAD searched, at 0 K with static nuclei. One-shot HSE06 is HSE06's energy and levels on r²SCAN+rVV10's orbitals, without self-consistency. It hasn't been checked against measurements. A search with twice the effort, from another seed, found a lower form, by over 0.02 J/m², in 3 of 34 films with an ending or moved ions that keep their phase. The largest gain was 0.09 J/m², or 8% of their mean surface energy. The records give the forms so found, but a film with no such start may have missed as much."], "members": [{"member": "HfO2", "r²SCAN+rVV10": -4.264, "r²SCAN": -4.095, "PBEsol": -3.844, "LDA": -4.183, "one-shot HSE06": -3.75}, {"member": "ZrO2", "r²SCAN+rVV10": -3.914, "r²SCAN": -3.726, "PBEsol": -3.444, "LDA": -3.834, "one-shot HSE06": -3.337}, {"member": "Hf0.5Zr0.5O2", "note": "A triplet of the film was tried, and didn't converge.", "r²SCAN+rVV10": -3.957, "r²SCAN": -3.791, "PBEsol": -3.56, "LDA": -3.89, "one-shot HSE06": -3.444}], "agreement": {"margin": 0.03, "all methods": {"on_each_member's_sign": {"agree": 3, "disagree": 0}, "on_each_pair's_order": {"agree": 3, "disagree": 0}}, "r²SCAN against r²SCAN+rVV10": {"on_each_member's_sign": {"agree": 3, "disagree": 0}, "on_each_pair's_order": {"agree": 3, "disagree": 0}, "mean_difference": 0.174, "mean_absolute_difference_as_percent_of_the_mean_size": 4.3, "mean_absolute_difference_in_changes_between_members_as_percent_of_their_mean_size": 6.3}, "PBEsol against r²SCAN+rVV10": {"on_each_member's_sign": {"agree": 3, "disagree": 0}, "on_each_pair's_order": {"agree": 3, "disagree": 0}, "mean_difference": 0.429, "mean_absolute_difference_as_percent_of_the_mean_size": 10.6, "mean_absolute_difference_in_changes_between_members_as_percent_of_their_mean_size": 20.9}, "LDA against r²SCAN+rVV10": {"on_each_member's_sign": {"agree": 3, "disagree": 0}, "on_each_pair's_order": {"agree": 3, "disagree": 0}, "mean_difference": 0.076, "mean_absolute_difference_as_percent_of_the_mean_size": 1.9, "mean_absolute_difference_in_changes_between_members_as_percent_of_their_mean_size": 4.0}, "one-shot HSE06 against r²SCAN+rVV10": {"on_each_member's_sign": {"agree": 3, "disagree": 0}, "on_each_pair's_order": {"agree": 3, "disagree": 0}, "mean_difference": 0.535, "mean_absolute_difference_as_percent_of_the_mean_size": 13.2, "mean_absolute_difference_in_changes_between_members_as_percent_of_their_mean_size": 18.3}}}, {"quantity": "the mean surface stress, in N/m", "methods_and_checks": ["Single points, in VASP unless another code is named, on r²SCAN+rVV10 structures that the learned potential PET-MAD searched, at 0 K with static nuclei. One-shot HSE06 is HSE06's energy and levels on r²SCAN+rVV10's orbitals, without self-consistency. It hasn't been checked against measurements. A search with twice the effort, from another seed, found a lower form, by over 0.02 J/m², in 3 of 34 films with an ending or moved ions that keep their phase. The largest gain was 0.09 J/m², or 8% of their mean surface energy. The records give the forms so found, but a film with no such start may have missed as much."], "members": [{"member": "HfO2", "r²SCAN+rVV10": 3.86}, {"member": "ZrO2", "r²SCAN+rVV10": 4.01}, {"member": "Hf0.5Zr0.5O2", "note": "A triplet of the film was tried, and didn't converge.", "r²SCAN+rVV10": 3.96}]}, {"quantity": "the vacuum's level beside the polarisation's negative face, over that beside its positive one, in eV", "methods_and_checks": ["Single points, in VASP unless another code is named, on r²SCAN+rVV10 structures that the learned potential PET-MAD searched, at 0 K with static nuclei. One-shot HSE06 is HSE06's energy and levels on r²SCAN+rVV10's orbitals, without self-consistency. It hasn't been checked against measurements. A search with twice the effort, from another seed, found a lower form, by over 0.02 J/m², in 3 of 34 films with an ending or moved ions that keep their phase. The largest gain was 0.09 J/m², or 8% of their mean surface energy. The records give the forms so found, but a film with no such start may have missed as much."], "members": [{"member": "HfO2", "r²SCAN+rVV10": -0.85, "r²SCAN": -0.86, "PBEsol": -0.76, "LDA": -0.73}, {"member": "ZrO2", "r²SCAN+rVV10": -0.29, "r²SCAN": -0.29, "PBEsol": -0.24, "LDA": -0.23}, {"member": "Hf0.5Zr0.5O2", "note": "A triplet of the film was tried, and didn't converge.", "r²SCAN+rVV10": -0.71, "r²SCAN": -0.71, "PBEsol": -0.63, "LDA": -0.6}], "agreement": {"margin": 0.05, "all methods": {"on_each_member's_sign": {"agree": 3, "disagree": 0}, "on_each_pair's_order": {"agree": 3, "disagree": 0}}, "r²SCAN against r²SCAN+rVV10": {"on_each_member's_sign": {"agree": 3, "disagree": 0}, "on_each_pair's_order": {"agree": 3, "disagree": 0}, "mean_difference": -0.00333, "mean_absolute_difference_as_percent_of_the_mean_size": 0.5, "mean_absolute_difference_in_changes_between_members_as_percent_of_their_mean_size": 1.8}, "PBEsol against r²SCAN+rVV10": {"on_each_member's_sign": {"agree": 3, "disagree": 0}, "on_each_pair's_order": {"agree": 3, "disagree": 0}, "mean_difference": 0.0733, "mean_absolute_difference_as_percent_of_the_mean_size": 11.9, "mean_absolute_difference_in_changes_between_members_as_percent_of_their_mean_size": 7.1}, "LDA against r²SCAN+rVV10": {"on_each_member's_sign": {"agree": 3, "disagree": 0}, "on_each_pair's_order": {"agree": 3, "disagree": 0}, "mean_difference": 0.0967, "mean_absolute_difference_as_percent_of_the_mean_size": 15.7, "mean_absolute_difference_in_changes_between_members_as_percent_of_their_mean_size": 10.7}}}, {"quantity": "the polar shift in the film's middle, as a percentage of the crystal's", "methods_and_checks": ["Single points, in VASP unless another code is named, on r²SCAN+rVV10 structures that the learned potential PET-MAD searched, at 0 K with static nuclei. One-shot HSE06 is HSE06's energy and levels on r²SCAN+rVV10's orbitals, without self-consistency. It hasn't been checked against measurements. A search with twice the effort, from another seed, found a lower form, by over 0.02 J/m², in 3 of 34 films with an ending or moved ions that keep their phase. The largest gain was 0.09 J/m², or 8% of their mean surface energy. The records give the forms so found, but a film with no such start may have missed as much."], "members": [{"member": "HfO2", "r²SCAN+rVV10": 103.0}, {"member": "ZrO2", "r²SCAN+rVV10": 103.0}, {"member": "Hf0.5Zr0.5O2", "note": "A triplet of the film was tried, and didn't converge.", "r²SCAN+rVV10": 104.0}]}]}